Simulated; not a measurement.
{"formula": "PbCl2", "space_group": "Pnma", "property": "the band gap as a Kohn–Sham gap plus an explicit derivative discontinuity", "method": {"name": "the GLLB-SC potential, starting from the crystal as relaxed in r²SCAN+rVV10", "program": "GPAW 26.7.0", "run_in": "GLLB-SC", "in_general": "Kuisma and colleagues' potential (2010) models exact exchange, and jumps when an electron is added. It runs self-consistently on the ground state's structure, in any antiferromagnetic order, without spin–orbit coupling. Against measured gaps (Tran and Blaha's list, 2017), at measured cells, ours err by 0.35 eV without bias for 29 common s–p semiconductors. They average 0.8 eV too high for 19 wide-gap insulators, and 0.9 too low for four copper(I) compounds. GPAW gives the levels and the discontinuity, and our own scripts find the band edges. Any check in JDFTx uses pseudopotentials from an atomic solver of our own, since it can't read GPAW's files."}, "structure": {"cell": {"a": 7.565, "b": 4.52, "c": 9.05}, "sites": [["Pb", "4c", 0.2382, 0.25, 0.0966], ["Cl", "4c", 0.0208, 0.25, 0.8382], ["Cl", "4c", 0.1422, 0.25, 0.4247]], "relaxed_in": "r²SCAN+rVV10", "starting_structure": "a measured one from the Crystallography Open Database"}, "values": {"band_gap_in_GLLB-SC_in_eV": 6.19, "excess_of_the_least_direct_gap_over_the_band_gap_in_GLLB-SC_in_eV": 0.16}, "notes_on_the_results": {"notes": ["Band gap in GLLB-SC, by GPAW, on the structure that r²SCAN+rVV10 gave: 6.19 eV, indirect, from a point near k = (0, 0.46, 0) to a point near k = (0.38, 0.27, 0.02). The least direct gap is 6.35 eV, at a point near k = (0.33, 0.3, 0). Here k is in the reciprocal axes of the conventional cell.", "The Kohn–Sham levels lie 4.43 eV apart, and the derivative discontinuity raises the empty ones by 1.76 eV.", "Band gap in r²SCAN+rVV10 itself, by our DFT code in the ground state: 4.25 eV, indirect, from the zone-boundary point k = (0, 0.5, 0) to a point near k = (0.36, 0.26, 0.02)."]}, "run_times": {"this_calculation": ["GPAW, GLLB-SC ground state and band-edge search (12 atoms, 45 k-points): 6.8 min on 16 vCPUs (Intel Xeon)."]}}